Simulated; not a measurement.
{"formula": "Ac2NI3", "space_group": "C2/m", "property": "orbital make-up of the electronic states", "method": {"name": "r²SCAN+rVV10, with Löwdin's projections of the states", "program": "our DFT code", "known_error": "In our tests on 61 crystals, our DFT code and VASP agreed within 0.05 eV on a centre and 1 point on a share nine times in ten, but another choice of orbitals often changes a share by 10 to 60% of itself, and typically moves a centre by 0.1 eV, or by 0.3 for an early metal's d and 0.7 for a metal's p."}, "notes": ["Our DFT code projects the states on free atoms' orbitals, made orthogonal by Löwdin's method, and our own script averages over energy, so counts and shares are approximate.", "A shell's centre is the mean energy of the middle 80% of its filled states, over all its element's atoms, and its marks are the means around their 10% and 90% points. Its count includes its share of the bonds, so a formally empty shell has one too.", "What a shell has below the lowest energy that is counted, as in the 2s bands of N, O and F, is left out, so its count can be short.", "Energies are from the valence-band top, and states are counted down to −12 eV. A shell may have gaps between its marks, so its centre is a mean and needn't be a level. Weight in a distant band can pull a mark far out, and the centre too.", "The shares of the highest filled and the lowest empty state are means over any states that are degenerate with them. Those within 0.3 eV can differ, since a flatter band nearby can outweigh that state.", "The rest of the states lies in shells that aren't named, such as most elements' outer s, or in no orbital, as between the atoms. Most metals' empty p shells aren't projected on, so their neighbours' counts and shares take in part of that weight.", "The d shell of Ac is wide enough to take in part of the neighbours' states, so its weight in the filled states can be too high.", "The f shell of Ac is empty in the free atom, so its count is mixed in from other states, and its weight in the filled states depends much on the projection.", "r²SCAN puts the empty f levels of Ac too low, so their share of the lowest empty states can be too high.", "These states are calculated without spin–orbit coupling, which would split I 5p.", "The remaining notes are on the crystal's structure and ground state.", "The gap of a halide in r²SCAN+rVV10 is typically 25 to 35% too narrow, by our tests."], "caution": "The crystal's structure or ground state is in some doubt; see the notes after the results.", "structure": {"cell": {"a": 18.804, "b": 4.33, "c": 12.296, "beta": 119.75}, "sites": [["Ac", "4i", 0.081, 0, 0.4533], ["Ac", "4i", 0.3689, 0, 0.2198], ["N", "4i", 0.0698, 0, 0.6471], ["I", "4i", 0.1593, 0, 0.016], ["I", "4i", 0.2665, 0, 0.3782], ["I", "4i", 0.4499, 0, 0.7746]], "relaxed_in": "r²SCAN+rVV10", "starting_structure": "a calculated one from the Open Quantum Materials Database"}, "values": {"filled_shells": {"Ac 6d": {"electrons_per_atom": 1.6, "centre_eV": -2.09, "lower_mark_eV": -8.2, "upper_mark_eV": -0.5}, "Ac 5f": {"electrons_per_atom": 0.4, "centre_eV": -1.9, "lower_mark_eV": -9.1, "upper_mark_eV": -0.3}, "N 2p": {"electrons_per_atom": 3.9, "centre_eV": -0.71, "lower_mark_eV": -1.7, "upper_mark_eV": -0.3}, "I 5p": {"electrons_per_atom": 5.1, "centre_eV": -2.02, "lower_mark_eV": -3.2, "upper_mark_eV": -0.9}}, "shares_within_0.3_eV_of_the_valence_band_top_percent": {"N 2p": 63, "I 5p": 16, "Ac 6d": 9, "Ac 5f": 8, "the rest": 4}, "shares_within_0.3_eV_of_the_conduction_band_bottom_percent": {"Ac 6d": 57, "I 5p": 16, "Ac 5f": 10, "N 2p": 3, "the rest": 14}, "shares_of_the_highest_filled_state_percent": {"N 2p": 74, "Ac 5f": 9, "I 5p": 7, "Ac 6d": 5, "the rest": 5}, "shares_of_the_lowest_empty_state_percent": {"Ac 6d": 59, "I 5p": 18, "Ac 5f": 8, "N 2p": 1, "the rest": 14}}, "ground_state": {"method": "r²SCAN+rVV10", "program": "our DFT code", "energy_above_hull_meV_per_atom": 62, "magnetic_order": "none"}, "notes_on_the_results": {"notes": ["The remaining notes are on the crystal's structure and ground state.", "The crystal's strongest bonds, judged by their lengths, formed layers before its relaxation, and now form a three-dimensional network.", "The crystal lies 62 meV per atom above another structure of this formula, one built by analogy with a form of Gd₂NBr₃, in space group P-1."]}, "run_times": {"this_property": ["Our DFT code, r²SCAN+rVV10 single point with density of states (12 atoms, 6×6×6 k-mesh, 14×14×14 k-mesh for the density of states): 6.3 min on 16 vCPUs (Intel Xeon)."]}}